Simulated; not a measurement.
{"material": "amorphous In₁₄Sb₁₀Te₇₆", "family": "infrared chalcogenide glasses", "design": {"base": "Te", "second": "In", "second_percent": 14, "third": "Sb", "third_percent": 10, "fourth": null, "fourth_percent": 0}, "nominal_atomic_percent": {"In": 14.0, "Sb": 10.0, "Te": 76.0}, "method": "One cell of this glass. A learned potential (a NEP) made a melt of about 100 atoms at 1400 K. The DFT code then cooled it on r²SCAN+rVV10's own forces, from 1200 to 300 K at 14 K/ps under 0.3 GPa, at Γ, with large-core PAW datasets, a cutoff of 300 eV, a smearing of 0.15 eV, steps of 12 fs and a loose convergence of the electrons. It then relaxed the atoms and the volume at 0 K, with its usual datasets. One cell's values scatter about the glass's. The load was chosen to bring six trial glasses near their measured densities when a learned potential cooled them. So fast a quench leaves more disorder than a real glass has, and the composition may really crystallise or unmix. The DFT code calculated the cells in r²SCAN+rVV10 at Γ, without spin. A cell counts as relaxed if no force is over 0.15 eV/Å. A learned potential proposes how the ions follow a strain or a field, and directions in which it slides are pinned. That can leave one cell's modulus a fifth too high. The moduli are Voigt's averages, an upper bound. Neighbours are counted within 0.4 Å of the sum of their covalent radii but not across four-membered rings, and their means are over the atoms. The mean bond length averages each kind of bond's median. The formation energy is from the elements' crystals, in the same build and at the same cutoff but on their own k-meshes, with no correction. The electrons' responses are plain r²SCAN's. ε∞ and the Born charges are by perturbation theory, on a shifted 2×2×2 mesh. The spectrum is the DFT code's, of independent electrons on a 2×2×2 mesh, with the empty bands raised by HSE06's shift. Tauc's line is fitted where α is 100,000 to 400,000 per cm. The index is at 1550 nm, from that spectrum alone. The index leaves out the defects' absorption, below the Tauc gap or under 0.25 eV in r²SCAN. From that cut up to the foot of the range of Tauc's fit, or to 0.2 eV above the cut if that is higher, ε₂ is capped by a curve of Tauc's form, (1 − cut/E)², which is scaled to meet the spectrum there, so that ε₂ falls to zero with no step. That shape is a choice. The cut, and the share of ε₂ that the cap keeps, are the whole glass's. A nearly gapless cell's index can be a fifth from the others'. In plain r²SCAN this cell's gap is 0.76 eV at Γ, but 0.63 eV on the spectrum's mesh, so a gap at Γ overstates its band gap.", "check_against_measurements": "None of these values has been checked against measurements.", "atoms_in_the_cell": {"In": 14, "Sb": 10, "Te": 76}, "density_g_per_cm3": 5.725, "youngs_modulus_gpa": null, "mean_coordination": 2.64, "mean_bond_length_angstrom": 2.843, "formation_energy_ev_per_atom": -0.069, "static_dielectric_constant": 30.457, "refractive_index": 4.128, "tauc_gap_ev": 0.847, "bulk_modulus_gpa": null, "shear_modulus_gpa": null, "electronic_dielectric_constant": 15.412, "hse06_gap_between_levels_at_gamma_ev": 1.041, "failures": [], "structure_relaxed_by_dft": {"cubic_cell_side_angstrom": 15.371, "positions_angstrom": {"In": [[0.747, 8.327, 3.454], [14.942, 13.371, 6.714], [6.705, 14.859, 2.962], [2.511, 13.837, 4.172], [12.337, 10.198, 6.201], [4.222, 8.949, 13.12], [8.883, 4.519, 5.767], [6.696, 5.679, 2.147], [11.418, 13.64, 14.611], [3.411, 2.38, 12.891], [2.887, 5.655, 9.897], [2.549, 6.483, 0.25], [14.081, 0.841, 1.372], [5.87, 3.062, 8.942]], "Sb": [[8.114, 14.809, 7.429], [7.047, 8.493, 7.163], [7.671, 9.85, 11.183], [0.652, 4.531, 6.921], [12.128, 5.849, 15.017], [12.269, 1.286, 6.33], [3.589, 11.222, 7.448], [4.628, 2.894, 3.924], [0.501, 14.68, 12.954], [11.548, 10.333, 1.699]], "Te": [[13.97, 1.401, 8.635], [0.134, 13.789, 9.434], [4.03, 0.378, 2.594], [3.413, 6.549, 2.981], [7.433, 1.099, 5.222], [4.663, 9.259, 5.805], [13.48, 8.281, 0.139], [12.785, 3.825, 7.54], [1.977, 12.424, 1.783], [12.382, 13.279, 11.746], [12.094, 1.484, 14.811], [10.103, 2.638, 4.101], [14.986, 6.984, 5.775], [3.76, 15.002, 8.271], [9.702, 9.631, 5.133], [2.859, 9.922, 2.496], [0.528, 8.256, 12.177], [1.196, 0.249, 0.141], [10.46, 14.782, 1.828], [4.776, 13.471, 6.119], [12.174, 4.453, 3.317], [8.653, 1.331, 11.497], [7.133, 12.072, 2.942], [4.871, 4.345, 11.375], [8.076, 11.112, 7.516], [6.301, 8.148, 0.899], [9.815, 12.239, 3.62], [0.51, 11.213, 10.253], [9.778, 12.682, 10.828], [0.056, 9.043, 7.727], [13.801, 10.108, 3.776], [0.219, 4.898, 9.753], [11.008, 4.216, 11.478], [0.752, 0.191, 5.418], [13.718, 10.838, 12.116], [12.212, 12.925, 6.734], [8.082, 0.361, 0.647], [15.146, 4.485, 13.568], [3.401, 5.52, 7.148], [6.073, 10.965, 13.25], [1.81, 9.116, 14.617], [11.627, 9.316, 8.897], [13.806, 7.437, 9.39], [8.522, 5.183, 12.161], [12.486, 6.394, 12.252], [6.477, 0.347, 9.779], [3.07, 8.45, 10.563], [6.532, 11.905, 9.707], [2.079, 3.692, 15.08], [3.591, 2.476, 7.432], [9.831, 8.198, 2.545], [8.726, 14.266, 12.891], [1.65, 1.229, 11.122], [5.478, 0.624, 13.488], [8.397, 4.119, 8.497], [4.218, 13.9, 14.783], [13.841, 12.444, 0.19], [1.287, 11.265, 5.751], [10.403, 0.641, 8.389], [13.532, 13.724, 2.62], [9.872, 7.116, 8.582], [8.144, 3.302, 14.151], [13.951, 2.149, 12.817], [6.527, 5.693, 4.899], [2.656, 12.792, 12.817], [14.189, 2.555, 3.697], [9.619, 7.163, 15.061], [5.296, 6.58, 14.201], [9.552, 11.342, 14.956], [11.131, 6.242, 6.17], [10.875, 9.478, 13.42], [6.076, 7.836, 9.809], [5.297, 3.436, 1.252], [9.145, 4.619, 1.085], [2.031, 4.234, 3.683], [15.079, 6.434, 1.63]]}}, "notes_on_the_results": {"why_null": "Values of youngs_modulus_gpa, bulk_modulus_gpa and shear_modulus_gpa that aren't known to be sound are left out."}, "run_times": ["melt and quench on a learned NEP in LAMMPS, and an anneal on PET-MAD-S 1.6, of which only 4 hot melts are used here, 6 runs (100 atoms): 1,204 to 1,261 s each on 4 vCPUs (AMD EPYC).", "r²SCAN+rVV10 dynamics in the DFT code, for one of a quench's four stages, 16 runs (100 atoms): 165 to 247 s each on one H100.", "r²SCAN+rVV10 relaxation, 4 runs (100 atoms): 68 to 172 s each on 8 vCPUs (AMD EPYC).", "r²SCAN optical spectrum and HSE06 levels in the DFT code, 4 runs (100 atoms): 156 to 305 s each on 16 vCPUs (AMD EPYC, Intel Xeon).", "r²SCAN+rVV10 elastic constants in the DFT code, with the ions' moves proposed by the learned potential PET-MAD-S 1.6, 4 runs (100 atoms): 191 to 311 s each on 16 vCPUs (AMD EPYC).", "r²SCAN response to a field in the DFT code, 4 runs (100 atoms): 26 to 39 s each on one H100.", "r²SCAN+rVV10 force constants in the DFT code, along moves proposed by the learned potential PET-MAD-S 1.6, 4 runs (100 atoms): 116 to 214 s each on 16 vCPUs (AMD EPYC, Intel Xeon)."]}